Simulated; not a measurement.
{"formula": "LaMnCoGe2", "space_group": "I-4m2", "property": "Bader charges", "method": {"name": "r²SCAN, with Bader's analysis of the density", "program": "our DFT code", "known_error": "In our tests on over 100 crystals, our DFT code's and VASP's mean charges of an element differed by 0.01 e in the median, and by about 0.3 e at most, in perchlorates, where our DFT code's match a calculation with all the electrons."}, "notes": ["A Bader charge is not an oxidation state: in a salt it's usually smaller, and in an alloy it also counts how the atoms share the space.", "Our own script averages the atoms' charges, and gives any maximum of the density on a bond between two like atoms of a non-metal or metalloid to those atoms.", "Electrons between the atoms, as in an electride, count as an atom's unless the density has a maximum there.", "The remaining notes are on the crystal's structure and ground state.", "r²SCAN puts the magnetic metals Cr, Fe and Co too low in energy beside many of their compounds, so one that has been made can seem unstable, most of all where that element is among its competing phases.", "r²SCAN can give a metal moments that are too large, or that the real one lacks, and can choose the wrong order."], "values": {"mean_charges_e": {"La": 1.49, "Mn": 0.48, "Co": -0.16, "Ge": -0.91}, "mean_basin_volumes_Å3": {"La": 21.6, "Mn": 13.5, "Co": 15.1, "Ge": 21.0}}, "structure": {"cell": {"a": 4.168, "c": 10.612}, "sites": [["La", "2a", 0, 0, 0], ["Mn", "2c", 0, 0.5, 0.25], ["Co", "2d", 0, 0.5, 0.75], ["Ge", "4e", 0, 0, 0.3745]], "relaxed_in": "r²SCAN", "starting_structure": "a calculated one from the Open Quantum Materials Database"}, "ground_state": {"method": "r²SCAN", "program": "our DFT code", "energy_above_hull_meV_per_atom": 15, "magnetic_order": "antiferromagnetic"}, "run_times": {"this_property": ["Our DFT code, r²SCAN single point with Bader charges (10 atoms, 486 k-points, spin-polarised): 25 s on 16 vCPUs (AMD EPYC)."]}}